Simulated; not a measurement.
{"formula": "CsH", "space_group": "Fm-3m", "property": "the elastic constants, and the bulk, shear and Young's moduli, in a hybrid", "method": {"name": "small strains in a hybrid, starting from the crystal as relaxed in B3LYP", "program": "dft", "run_in": "B3LYP", "as_run": ["The DFT code strained the relaxed crystal in B3LYP. Its stresses are corrected for a coarse k-mesh by runs of r²SCAN."], "in_general": "The crystal is strained slightly along each independent direction, in the hybrid that relaxed it and its own magnetic order. Each cell's atoms are relaxed on a coarse k-mesh, and r²SCAN's change of stress on a fine one corrects for that, except in a magnetic or correlated insulator, or where a strain nearly closes r²SCAN's gap. The moduli are Hill's means at 0 K. The DFT code relaxes the crystal and each strained cell's atoms, and gives the stresses. Our own scripts combine them and fit the constants."}, "notes": ["The DFT code strained the relaxed crystal in B3LYP. Its stresses are corrected for a coarse k-mesh by runs of r²SCAN."], "structure": {"cell": {"a": 6.52}, "sites": [["Cs", "4a", 0, 0, 0], ["H", "4b", 0.5, 0.5, 0.5]], "relaxed_in": "B3LYP", "starting_structure": "a measured one from the Crystallography Open Database"}, "values": {"bulk_modulus_in_GPa": 9, "shear_modulus_in_GPa": 7, "Young's_modulus_in_GPa": 16}, "notes_on_the_results": {"notes": ["Elastic constants in GPa (atoms relaxed under strains of about 1%): C₁₁ = 19.4, C₁₂ = 3.8, C₄₄ = 6.1.", "A polycrystal, by Hill's mean: bulk modulus 9.0 GPa, shear modulus 6.8 GPa, Young's modulus 16.2 GPa, Poisson's ratio 0.20.", "Held at the hybrid's lattice and not its own, and with its atoms relaxed, r²SCAN gives a bulk modulus of 7.5 GPa and a shear modulus of 6.0 GPa."]}, "run_times": {"this_calculation": ["r²SCAN relaxation in a fixed cell for the elastic constants, 3 runs (2 atoms, 7×7×7 k-mesh, 1 step): 4 to 8 s each on 4 vCPUs (Intel Xeon), summing to 17 s.", "B3LYP relaxation in a fixed cell for the elastic constants, 2 runs (2 atoms, 4×4×4 k-mesh, 1 step): 4 to 5 s each on 16 vCPUs (AMD EPYC).", "r²SCAN single point for the elastic constants, 4 runs (2 atoms): from 3 s to 4 s (both of those: 4×4×4 k-mesh) on 4 vCPUs (Intel Xeon), summing to 13 s.", "Together these used 4.4 vCPU-minutes."]}}